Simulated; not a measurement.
{"formula": "YPt", "space_group": "Pnma", "property": "the formation energy and the cohesive energy", "method": {"name": "the RPA on formation and cohesion, starting from the crystal as relaxed in r²SCAN", "program": "VASP 6.6.1", "as_run": ["VASP calculated the energy by the RPA, with exact exchange, on r²SCAN's orbitals, for the structure that r²SCAN relaxed, and moved no atom."], "by_quantity": ["formation energy, cohesive energy: RPA"], "in_general": "Exact exchange plus correlation in the random-phase approximation (RPA), on r²SCAN's orbitals, for the relaxed crystal, its elements and most free atoms, without vibrations. It takes metals and magnets. In our tests it missed 41 measured formation enthalpies by 0.05 eV per atom on average, and r²SCAN by 0.07. Twelve light insulators' cohesive energies were 0.1 to 0.4 eV per atom below the measurements in Goldzak et al. (2022). VASP gives the exchange and correlation energies. In a second check, our DFT code repeats them for the crystal and most elements, but no free atom. Our own scripts combine and extrapolate runs with several cutoffs, k-meshes, boxes and frozen cores.", "caveats": ["The error is judged from the changes with the k-mesh and from tests against a second program. The cohesive energy's error also has an allowance for the free atoms, which is largest, and partly a guess, for an open d shell. Both errors leave out the RPA's own error.", "The RPA's orbitals, r²SCAN's and not PBEsol's, were chosen here partly because they matched measured energies and volumes slightly better, in tests that may have included this crystal."]}, "notes": ["VASP calculated the energy by the RPA, with exact exchange, on r²SCAN's orbitals, for the structure that r²SCAN relaxed, and moved no atom.", "The error is judged from the changes with the k-mesh and from tests against a second program. The cohesive energy's error also has an allowance for the free atoms, which is largest, and partly a guess, for an open d shell. Both errors leave out the RPA's own error. Between two forms of one formula the elements cancel, which usually leaves an error of 0.01 to 0.025 eV per atom. The calculations went as far as 48 k-points for YPt, with reduced cutoffs on the finest mesh."], "structure": {"cell": {"a": 7.079, "b": 4.489, "c": 5.555}, "sites": [["Y", "4c", 0.1823, 0.25, 0.1405], ["Pt", "4c", 0.0433, 0.25, 0.6535]], "relaxed_in": "r²SCAN", "starting_structure": "a calculated one from the Materials Project"}, "values": {"formation_energy_by_the_RPA_in_eV_per_atom": -1.32, "cohesive_energy_by_the_RPA_in_eV_per_atom": 6.24}, "notes_on_the_results": {"notes": ["Formation energy by the RPA: −1.32 ± 0.03 eV per atom, from hcp Y (space group P6_3/mmc) and fcc Pt (space group Fm-3m), whose energies were found beforehand. Solid Y and Pt are as r²SCAN+rVV10 relaxed them.", "r²SCAN itself gives a formation energy of −1.352 eV per atom. From the RPA's forms of the elements, without the false moments that it gives metallic Y, it would give about −1.37.", "Cohesive energy by the RPA: 6.24 ± 0.19 eV per atom, from free atoms, without zero-point motion. For comparison, it gives 4.3 ± 0.3 for hcp Y and 5.6 ± 0.3 for fcc Pt, in eV per atom.", "r²SCAN itself gives a cohesive energy of 6.25 eV per atom. On the same structure as the RPA, exact exchange alone gives 2.8 eV per atom. All of these leave out spin–orbit coupling, which lowers a free atom of Pt, whose shell is open. That alone would make a measured cohesive energy lower, by up to about 0.29 eV per atom."], "on_the_method": {"uncertainty_of_the_calculation": {"formation energy": "0.03 eV per atom", "cohesive energy": "0.19 eV per atom"}}}, "run_times": {"this_calculation": ["Choice of k-meshes: 1 s on 4 vCPUs (AMD EPYC).", "VASP, r²SCAN ground state (8 atoms, 2,592 k-points): 24 min on 16 vCPUs (AMD EPYC).", "VASP, RPA@r²SCAN total energy with its ground state (8 atoms, 2×2×2 k-mesh, 460 eV cutoff, all bands, 307 eV response cutoff): 2.4 h on 32 vCPUs (AMD EPYC).", "VASP, RPA@r²SCAN total energy at reduced cutoffs with its ground state (8 atoms, 2×2×2 k-mesh, 380 eV cutoff, bands to 178 eV, 121 eV response cutoff): 8.1 min on 16 vCPUs (AMD EPYC).", "VASP, RPA@r²SCAN total energy at reduced cutoffs with its ground state, 2 runs (8 atoms, 380 eV cutoff, bands to 178 eV, 121 eV response cutoff): 18 min (24 k-points) and 55 min (48 k-points) on 32 vCPUs (AMD EPYC).", "Together these used 123 vCPU-hours."]}}